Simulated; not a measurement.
{"formula": "Cs2GeS3", "space_group": "C2/m", "property": "spin–orbit splittings at the band edges", "method": {"name": "r²SCAN with spin–orbit coupling", "program": "dft", "known_error": "In our tests on 11 semiconductors with no atom heavier than tellurium, r²SCAN's split-off energies were typically 5% under the measured ones (in Carrier and Wei, arXiv:cond-mat/0403409), while its gaps are usually too narrow, and its spin splittings have had only one test against measurement (Sakano et al., arXiv:1205.3005)."}, "notes": ["The bands, and so the gap, were made self-consistent with spin–orbit coupling, with no atom moved.", "The crystal has an inversion, which with time reversal keeps every level twofold, so no band's spins are split.", "Coordinates of k are in the reciprocal axes of the conventional cell.", "The remaining notes are on the crystal's structure and ground state.", "The gap in r²SCAN+rVV10 is typically 20 to 30% too narrow, by our tests."], "structure": {"cell": {"a": 13.686, "b": 7.159, "c": 9.911, "beta": 124.47}, "sites": [["Cs", "4i", 0.0798, 0, 0.3576], ["Cs", "4i", 0.2996, 0, 0.1834], ["Ge", "4i", 0.3847, 0, 0.8189], ["S", "4g", 0, 0.2659, 0], ["S", "4i", 0.2111, 0, 0.7753], ["S", "4i", 0.3913, 0, 0.6065]], "relaxed_in": "r²SCAN+rVV10", "starting_structure": "a calculated one from the Open Quantum Materials Database"}, "values": {"r²SCAN_gap_without_the_coupling_eV": 2.83, "r²SCAN_gap_with_the_coupling_eV": 2.83, "valence_top_at": "Γ", "conduction_bottom_at": "zone-boundary point k = (1, 0, −0.5)", "valence_spin_splitting_meV": 0, "valence_spin_splitting_coefficient_α_eV_Å": 0, "conduction_spin_splitting_meV": 0, "conduction_spin_splitting_coefficient_α_eV_Å": 0}, "ground_state": {"method": "r²SCAN+rVV10", "program": "dft", "energy_above_hull_meV_per_atom": 0, "magnetic_order": "none"}, "notes_on_the_results": {"notes": ["Without the coupling, neither edge is a threefold level that lies clear of the other bands, so no split-off energy is given.", "The remaining notes are on the crystal's structure and ground state.", "The crystal's relaxation began in space group P-1 with 12 atoms in the primitive cell, and ended within 0.03 Å of the higher symmetry of space group C2/m."]}, "run_times": {"this_property": ["r²SCAN single point (12 atoms, 36 k-points): 13 s on 4 vCPUs (Intel Xeon).", "r²SCAN single point (12 atoms, 120 k-points): 11 s on 16 vCPUs (Intel Xeon).", "r²SCAN single point with band energies, 3 runs (12 atoms, 36 k-points): from 7 s (bands at 30 k-points) to 12 s (bands at 105 k-points) on 16 vCPUs (Intel Xeon), summing to 28 s.", "r²SCAN+SOC single point with band energies (12 atoms, 36 k-points, with a search for the band edges over many further k-points): 19 s on 16 vCPUs (Intel Xeon).", "Together these used 16 vCPU-minutes."]}}